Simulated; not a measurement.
{"formula": "SnP2S6", "space_group": "R3", "property": "relaxed structure and ground state", "method": {"name": "PBEsol", "program": "VASP 6.6.1", "in_general": "The crystal is relaxed with density functional theory in VASP, a plane-wave PAW code, using PBEsol, a GGA functional, with spin. DFT starts from a learned potential's guess (PET-MAD or PET-OMat) where that lies near the starting structure, and from the starting structure too where the guess goes far. A few collinear magnetic orders are tried wherever a moment survives, and the relaxation keeps the starting symmetry unless such an order lowers it. All this is at 0 K, for perfectly ordered crystals, without zero-point energy, spin–orbit coupling, a Hubbard U or long-range dispersion forces. VASP gives the energies, forces and stresses, and our own optimiser moves the atoms and the cell, with the stress corrected for the finite cutoff."}, "structure": {"cell": {"a": 6.004, "c": 19.839}, "sites": [["Sn", "3a", 0, 0, 0], ["P", "3a", 0, 0, 0.2767], ["P", "3a", 0, 0, 0.3887], ["S", "9b", 0.0112, 0.3376, 0.0833], ["S", "9b", 0.0122, 0.6766, 0.9159]], "relaxed_in": "PBEsol", "starting_structure": "a calculated one from the Materials Project", "before_relaxation": {"space_group": "R3", "cell": {"a": 6.059, "c": 20.255}, "sites": [["Sn", "3a", 0, 0, 0], ["P", "3a", 0, 0, 0.2782], ["P", "3a", 0, 0, 0.3877], ["S", "9b", 0.0183, 0.3397, 0.0816], ["S", "9b", 0.0191, 0.6808, 0.9179]]}}, "values": {"volume_Å3_per_atom": 22.94, "density_g_per_cm3": 3.0, "formation_energy_eV_per_atom": -0.298, "band_gap_eV": 1.2, "least_direct_gap_eV": 1.4, "magnetic_order": "none"}, "notes_on_the_results": {"notes": ["Relaxed SnP₂S₆: space group R3, 9 atoms in the primitive cell, 22.94 Å³ per atom, 3.00 g/cm³", "Neighbours: Sn has 6 S at 2.59 Å [SnS₆ octahedron, angles 83 to 99°]. P1 has 3 S at 2.03 Å and 1 P at 2.22 Å. P2 has 3 S at 2.03 Å and 1 P at 2.22 Å. S1 has 1 P at 2.03 Å and 1 Sn at 2.59 Å (P–S–Sn 103°). S2 has 1 P at 2.03 Å and 1 Sn at 2.59 Å (P–S–Sn 103°).", "The strongest bonds, judged by their lengths, form layers, and the shortest contact between those is S–S at 3.84 Å.", "Formation energy: −0.298 eV per atom, from white Sn (space group I4_1/amd; PBEsol puts this form 30 meV per atom lower than grey Sn), black P (space group Cmce; measured enthalpies usually start from red P or else from white P, which lies higher) and orthorhombic S₈ (space group Fddd).", "Magnetism: no moments survive from a start with parallel spins.", "Band gap (PBEsol): 1.20 eV, indirect, from a point near k = (0.67, −0.34, 0.35) to Γ. The least direct gap is 1.40 eV, at a point near k = (0.65, −0.34, 0.07). Here k is in the reciprocal axes of the conventional cell."]}, "run_times": {"this_calculation": ["VASP, PBEsol single point (9 atoms, 25 k-points, spin-polarised, light settings): 22 s on 16 vCPUs (AMD EPYC).", "The learned potential PET-OMat, finite-difference Hessian to precondition DFT's relaxation, 2 runs (9 atoms): 9 to 11 s each on 4 vCPUs.", "VASP, PBEsol relaxation, 2 runs (9 atoms): 53 s (25 k-points, 4 steps) and 59 s (100 k-points, 3 steps) on 16 vCPUs (AMD EPYC).", "VASP, PBEsol single point with band energies (9 atoms, 4×4×4 k-mesh, bands at 127 k-points): 53 s on 16 vCPUs (Intel Xeon).", "Together these used 51 vCPU-minutes."]}}